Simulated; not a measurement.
{"formula": "SrSnTe2", "space_group": "P4/mmm", "property": "Seebeck coefficient against doping and temperature", "of": {"carriers": "holes"}, "method": {"name": "Boltzmann equation at a constant relaxation time, on HSE06's bands with spin–orbit coupling, as our own script fitted them to its levels and r²SCAN's", "program": "The DFT code and BoltzTraP2 26.3.1", "known_error": "In our tests on 16 doped crystals with gaps under 1 eV in r²SCAN, it missed 66 measured coefficients by 20 μV/K in the median, and nine in ten by under 70."}, "notes": ["BoltzTraP2 interpolated the bands from 205 k-points that symmetry leaves distinct, and misses further points near the edges by about 1 meV.", "Each mass is that of one parabolic band with as many holes and the same conductivity or Seebeck coefficient. Those are of the holes alone, and count the undoped crystal's own among them.", "The values without an axis are for grains of all orientations side by side.", "While one sign of carrier conducts, the coefficient depends on how the relaxation time changes with energy, and not on its length. The second set of values has scattering in proportion to the density of states, which in doped crystals missed measurements by more, nearly always falling short, and sometimes had the wrong sign.", "Doping only moves the Fermi level in the static crystal's bands, which is crude at 10²¹ per cm³. Phonon drag and polarons are left out, and whether the crystal can be so doped or so heated isn't calculated.", "The remaining notes are on the crystal's structure and ground state.", "The ground state's two gaps alone don't show whether spin–orbit coupling has inverted the bands.", "Without spin–orbit coupling, a narrow gap in r²SCAN+rVV10 of a compound of Sb, Te, Hg or Tl can be too wide as well as too narrow.", "With spin–orbit coupling a gap in r²SCAN+rVV10 is usually too narrow, unless the bands are inverted, so it needn't be nearer the real one than the gap without."], "caution": "Some of these results are doubtful; see the notes after them.", "structure": {"cell": {"a": 4.605, "c": 6.525}, "sites": [["Sr", "1a", 0, 0, 0], ["Sn", "1d", 0.5, 0.5, 0.5], ["Te", "1b", 0, 0, 0.5], ["Te", "1c", 0.5, 0.5, 0]], "relaxed_in": "r²SCAN+rVV10", "starting_structure": "a calculated one from the Open Quantum Materials Database"}, "values": {"net_doping_per_cm3": [1e+18, 1e+19, 1e+20, 1e+21], "seebeck_coefficient_microvolt_per_K": {"300 K": [240, 99, 80, null], "600 K": [379, 217, 144, null], "900 K": [295, 325, 200, 96]}, "seebeck_coefficient_with_scattering_by_density_of_states_microvolt_per_K": {"300 K": [176, 36, -11, null], "600 K": [270, 96, -3, null], "900 K": [216, 163, 29, 9]}, "seebeck_coefficient_by_axis_microvolt_per_K": {"a": {"300 K": [243, 102, 85, null], "600 K": [386, 225, 145, null], "900 K": [319, 330, 198, 89]}, "c": {"300 K": [234, 88, 54, null], "600 K": [353, 188, 136, null], "900 K": [209, 304, 207, 120]}}, "conductivity_over_relaxation_time_1e18_per_ohm_m_s": {"300 K": [0.32, 2.6, 16, null], "600 K": [0.24, 2.1, 15, null], "900 K": [0.29, 1.7, 14, 93]}, "conductivity_over_relaxation_time_by_axis_1e18_per_ohm_m_s": {"a": {"300 K": [0.36, 2.9, 21, null], "600 K": [0.28, 2.5, 19, null], "900 K": [0.34, 2.1, 17, 110]}, "c": {"300 K": [0.24, 1.8, 7.1, null], "600 K": [0.16, 1.4, 7.3, null], "900 K": [0.19, 1.0, 7.2, 59]}}, "undoped_seebeck_coefficient_microvolt_per_K": {"300 K": 121, "600 K": 78, "900 K": 51}, "undoped_seebeck_coefficient_with_scattering_by_density_of_states_microvolt_per_K": {"300 K": 229, "600 K": 144, "900 K": 82}, "undoped_seebeck_coefficient_by_axis_microvolt_per_K": {"a": {"300 K": 157, "600 K": 112, "900 K": 88}, "c": {"300 K": 27, "600 K": -19, "900 K": -64}}, "undoped_conductivity_over_relaxation_time_1e18_per_ohm_m_s": {"300 K": 6.2e-05, "600 K": 0.021, "900 K": 0.22}, "undoped_conductivity_over_relaxation_time_by_axis_1e18_per_ohm_m_s": {"a": {"300 K": 6.8e-05, "600 K": 0.024, "900 K": 0.25}, "c": {"300 K": 5.2e-05, "600 K": 0.017, "900 K": 0.16}}, "undoped_carriers_of_each_sign_per_cm3": {"300 K": 110000000000000.0, "600 K": 4.9e+16, "900 K": 6.8e+17}, "fermi_level_below_the_valence_band_top_eV": {"300 K": [0.0, 0.1, 0.27, null], "600 K": [-0.08, 0.06, 0.24, null], "900 K": [-0.19, -0.03, 0.19, 0.49]}, "conductivity_mass_in_electron_masses": {"300 K": [0.089, 0.11, 0.17, null], "600 K": [0.12, 0.13, 0.18, null], "900 K": [0.16, 0.16, 0.2, 0.3]}, "seebeck_mass_in_electron_masses": {"300 K": [0.14, 0.16, 0.6, null], "600 K": [0.21, 0.26, 0.62, null], "900 K": [0.39, 0.43, 0.69, 1.1]}, "highest_power_factor_over_relaxation_time_1e10_W_per_m_K2_s": {"300 K": 15, "600 K": 44, "900 K": 86}, "doping_at_that_power_factor_per_cm3": {"300 K": 4e+20, "600 K": 4e+20, "900 K": 1e+21}, "seebeck_coefficient_at_that_power_factor_microvolt_per_K": {"300 K": 54, "600 K": 97, "900 K": 96}, "with_a_coefficient_of_at_least_100_microvolt_per_K": {"highest_power_factor_over_relaxation_time_1e10_W_per_m_K2_s": {"300 K": 2.5, "600 K": 44, "900 K": 86}, "doping_at_that_power_factor_per_cm3": {"300 K": 1e+19, "600 K": 3e+20, "900 K": 9e+20}, "seebeck_coefficient_at_that_power_factor_microvolt_per_K": {"300 K": 100, "600 K": 101, "900 K": 100}}, "gap_of_these_bands_eV": 0.5}, "ground_state": {"method": "r²SCAN+rVV10", "program": "dft", "energy_above_hull_meV_per_atom": 32, "magnetic_order": "none"}, "notes_on_the_results": {"notes": ["The bands are r²SCAN's, corrected by a fit to HSE06's own levels at 52 k-points. Near the edges the fit misses a point that is left out of it by about 2 meV, on average.", "The bands have a gap of 0.50 eV, against a gap of 0.33 eV in r²SCAN with spin–orbit coupling.", "Within 0.3 eV of their top, the valence bands have maxima at R (2 valleys) and at X (2 valleys, 0.25 eV lower). Valleys with a barrier of under 15 meV between them count as one.", "The undoped crystal's own electrons and holes change the coefficient by 10 μV/K or more up to 10¹⁸ per cm³ at 900 K, and the second set's often at heavier doping and lower temperature too. Those values hang on the gap, and on giving electrons and holes the same relaxation time.", "The undoped values hang on the gap, and the coefficient above all on the assumption that electrons and holes have the same relaxation time. At 300 and 600 K they hold only for a perfect crystal, since a real one's defects can outnumber so few carriers.", "A null Seebeck coefficient at one doping is where the Fermi level would lie over 0.5 eV beyond the gap, which wasn't calculated.", "The highest power factor is sought among the dopings of 10¹⁷ to 10²¹ per cm³ that give the coefficient the carriers' own sign, and leave the Fermi level within 0.5 eV of the gap. At 900 K it is still rising at one of those limits. At 300, 600 and 900 K its coefficient is under 100 μV/K in size, so the carriers' own conduction of heat would leave a poor thermoelectric."]}, "run_times": {"this_property": ["r²SCAN single point, 2 runs (4 atoms): 4 s (64 k-points) and 7 s (256 k-points) on 4 vCPUs (AMD EPYC).", "r²SCAN single point with band energies, 2 runs (4 atoms, 150 k-points): 6 s (bands at 4 k-points) and 10 s (bands at 90 k-points) on 4 vCPUs (AMD EPYC).", "r²SCAN+SOC single point with band energies, 3 runs (4 atoms, 150 k-points): from 24 s (bands at 15 k-points) to 33 s (bands at 39 k-points) on 4 vCPUs (Intel Xeon), summing to 84 s.", "r²SCAN+SOC single point with band energies, 2 runs (4 atoms, 150 k-points): 12 s (bands at 90 k-points) and 15 s (bands at 105 k-points) on 16 vCPUs (Intel Xeon).", "Gaussian-process model of a hybrid's correction to the bands, 3 runs: 1 s each on 4 vCPUs (AMD EPYC), summing to 3 s.", "HSE06+SOC single point with band energies, 2 runs (4 atoms, 64 k-points, light settings): 38 s (bands at 21 k-points) and 42 s (bands at 16 k-points) on 16 vCPUs.", "BoltzTraP2, band interpolation and Boltzmann transport (4 atoms, 5 bands, 205 irreducible k-points): 9 s on 4 vCPUs (AMD EPYC).", "BoltzTraP2, band interpolation and search for valleys (4 atoms, 5 bands, 205 irreducible k-points): 7 s on 4 vCPUs (AMD EPYC).", "Together these used 37 vCPU-minutes."]}}